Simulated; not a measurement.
{"formula": "TiV2Ga", "space_group": "P4_2/mmc", "property": "magnetic ground state among collinear orders", "method": {"name": "r²SCAN", "program": "dft", "known_error": "On metals of V to Ni other than oxides and halides in our tests, it told rightly whether a magnet has a net moment or is an antiferromagnet in 82 of 96, made strong magnets' net moments 14% too large on average, and gave moments to 13 of 22 that have no magnetic order. Its competing phases and elements may have used any of our builds. Put on one zero, their energies agreed within 0.13 meV per atom in nine of ten, but about one magnetic run in fifty ended in another state."}, "notes": ["The moments are spins alone, and a site's is that within a sphere whose radius is about 0.4 of its atom's shortest bond.", "Plain r²SCAN's moments in the antiferromagnetic metals that we tested were about right where the measured ones are large, but 1 to 2 μB too high where those are about 2 μB or less. Plain r²SCAN also gives moments, small or large, to many metals that have no magnetic order."], "caution": "Some of these results are doubtful; see the notes after them.", "structure": {"cell": {"a": 4.961, "c": 4.81}, "sites": [["Ti", "2e", 0, 0, 0.25], ["V", "4k", 0.2548, 0.5, 0.5], ["Ga", "2c", 0, 0.5, 0]], "relaxed_in": "r²SCAN", "starting_structure": "a calculated one from the Open Quantum Materials Database"}, "values": {"magnetic_order": "antiferromagnetic", "kind_of_order_is_decided_in_this_method": true, "net_moment_μB_per_formula_unit": 0.0, "site_moments_μB": {"V": [1.47, -1.47]}, "list_of_orders": [{"order": "the ground state's order (spins opposed in none of the V–V pairs at 2.43 Å, all at 2.53 Å and all at 2.96 Å)", "energy_meV_per_magnetic_atom": -103}, {"order": "spins opposed in all of the V–V pairs at 2.43 Å, all at 2.53 Å and half at 2.96 Å", "energy_meV_per_magnetic_atom": -59}, {"order": "parallel spins (0.8 μB on V)", "energy_meV_per_magnetic_atom": 0}, {"order": "spins opposed in all of the V–V pairs at 2.43 Å, none at 2.53 Å and half at 2.96 Å (0.9 μB on V)", "energy_meV_per_magnetic_atom": 13.6}]}, "ground_state": {"method": "r²SCAN", "program": "dft", "energy_above_hull_meV_per_atom": 43}, "notes_on_the_results": {"notes": ["By their coarse meshes of k-points, the list's energies can be several meV off.", "Spins are parallel out to 2.43 Å, and opposed in all of the V–V pairs at 2.53 Å and in all at 2.96 Å. The spins form (112) layers 1.0 Å apart, two up and two down.", "This is the lowest state found from 19 collinear starts. The list's distances and energies, per V, are from rougher runs with fewer k-points, on one structure close to the final one. With the two compared states relaxed and with the full k-points, this state lies 87 meV per V below parallel spins. The list leaves out further states, from +23 up."]}}